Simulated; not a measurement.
{"step": "Cu(hfac)2* + O* → Cu(hfac)* + CF3C(O)2CHC(CF3)O*", "abbreviations": {"hfac": "hexafluoroacetylacetonate, C5HO2F6"}, "face": "Cu(111)", "about": "Part of a network of reactions for the thermal atomic layer deposition of Cu on itself. The slab was cut from the crystal at rev-vdW-DF2's lattice (a = 3.608 Å), and is 6.2 Å thick, with its lowest 50% of atoms held. In rev-vdW-DF2's tests of this slab with Cl, CO and an adatom, a finer k-mesh than the energies' moved an energy of adsorption by up to 0.02 eV (1.4%), a wider cell (where the site was the same) by 0.03 eV (2.2%), and more held layers by 0.04 eV (3.0%), where the percentages are of those energies' mean size.", "method": "Plane-wave PAW DFT in our DFT code. rev-vdW-DF2 made the structures and vibrations, from starts that learned potentials proposed, and r²SCAN+rVV10, optB88-vdW and RPBE are single points on those structures. optB88-vdW is close kin to rev-vdW-DF2, so their agreement shows little, and RPBE has no dispersion, so it binds large fragments too weakly. A star marks what is adsorbed. Each fragment is alone in its cell on a clean face, where a film that grows is crowded and rough. Energies are electronic, with no zero-point energy unless they say so. The slab is Cu100, with its lowest 50 atoms held, in a cell of 1.41 nm² by 25 Å, with a dipole correction. Its k-mesh is 2×2 shifted for structures and 3×3 shifted for energies, which are extrapolated from a Gaussian smearing of 0.2 eV. Each energy had a search for lower electronic states. rev-vdW-DF2's also tested for a magnet, and the other methods have spin only where it found one. Wavenumbers are with the slab held still, so by the reduced mass the stretch of a bond to one of its atoms is too low, by up to about half where that atom is much the lighter. Reactants and products are each at their lowest found, and apart, from runs that aren't among those timed here. For a metal complex that any cycle doses, a whole silane, H2, O2, O3 and N2O, that is only among the forms in which it lands from the gas. Atoms count as bonded within 1.22 times the sum of their covalent radii plus 0.1 Å, and hollows of different stacking aren't told apart.", "search": "The learned potential PET-MAD began 64 scans, and refined the lowest, which it also tried at 24 other places. Another learned potential climbed from 32 copies of the lowest tops. DFT tried 3 of the lowest paths, and a lower one may exist. Moves between sites and conformers are taken to be faster than the step. One calculator jumped between all these structures, which is the likely cause of any warning on its trajectory's energy.", "known_errors": ["Against 15 barriers of small molecules on Ru, Rh, Ir and NiAl, derived from measurements (three are those of functionals that match molecular beams, one of them RPBE), the mean absolute error was 0.41 eV (46% of the mean size) in rev-vdW-DF2, 0.50 (55%) in r²SCAN+rVV10, 0.35 (39%) in optB88-vdW and 0.16 (18%) in RPBE. On average rev-vdW-DF2 put the 7 from the gas 0.56 eV (77%) too low, the 5 splittings on the surface 0.29 eV (31%) too low and the 3 recombinations 0.28 eV (22%) too high. In rev-vdW-DF2, 29 differences between them of over 0.2 eV (0.87 on average) were 58% off, and 86% had the right sign. So rev-vdW-DF2 missed our pass mark (0.2 eV and 25%, with differences under 50% off and 85% right in sign). RPBE met it. Trends between faces are barely tested. No measured case had a halogen, a precursor or a large ligand, or was on Mo or a silicide.", "In all 26 whole reactions that were checked against tabulated enthalpies (of metal halides, carbonyls and RuO₄), all four methods put the way from the gaseous precursor to the film too far uphill, by a mean 1.6 to 1.9 eV a molecule (47% to 57% of the mean size). Their spread doesn't show this error, and how it's shared among the steps is unknown.", "A random 162 steps were searched again on PET-MAD alone, about three times as hard and from another seed. In rev-vdW-DF2 its top was over 0.1 eV lower (about 14% of a typical barrier) in 24, and that much higher in 11. Only 10 of the lower ones were converged saddles that lead to the products, and those were at most 0.5 eV lower.", "As a test of the program alone, VASP made r²SCAN+rVV10 single points on the same structures for 1099 steps of smaller fragments without spin. Its barriers differed from our DFT code's by a mean 0.004 eV (0.6% of their mean size), and by at most 0.03."], "outcome": "On the lowest proposed path DFT couldn't converge this step's saddle, so the barrier is only an estimate, which may be too high or too low. The top is no stationary point: DFT relaxed it with its reacting coordinates held where PET-MAD's path was highest, and with springs on any other bond within the adsorbate that was about to part. Its distances from the slab were held too, as a first relaxation slid away from that point or was otherwise unsound. ", "reaction_energy_eV": {"rev-vdW-DF2": -0.06, "r²SCAN+rVV10": -0.22, "optB88-vdW": 0.07, "RPBE": 0.17, "signs": "differ"}, "in_rev-vdW-DF2": {"apart": {"Cu(hfac)2*": "Cu to 3 Cu; O to 1 Cu; O to 2 Cu", "O*": "O to 3 Cu", "Cu(hfac)*": "Cu to 3 Cu", "CF3C(O)2CHC(CF3)O*": "O to 3 Cu; O to 2 Cu (×2)"}, "at_the_top": {"bonds_to_the_slab_Å": {"Cu1–Cu(s)": [2.4, 2.4, 2.43], "O16–Cu(s)": [1.98], "O21–Cu(s)": [1.91], "O30–Cu(s)": [1.93, 1.95, 1.97]}, "own_bonds_Å": {"Cu1–O2": 2.01, "O2–C3": 1.26, "C3–C4": 1.41, "C4–C6": 1.41, "Cu1–O7": 2.01, "C6–O7": 1.26, "C6–C8": 1.54, "C8–F9": 1.36, "C8–F10": 1.35, "C8–F11": 1.34, "C3–C12": 1.55, "C12–F13": 1.36, "C12–F14": 1.34, "C12–F15": 1.35, "O16–C17": 1.3, "C17–C18": 1.46, "C18–C20": 1.37, "C20–O21": 1.3, "C20–C22": 1.53, "C22–F23": 1.35, "C22–F24": 1.34, "C22–F25": 1.38, "C17–C26": 1.55, "C26–F27": 1.35, "C26–F28": 1.35, "C26–F29": 1.36}, "bader_charge_e": -2.11, "bader_charges_e": {"Cu1": 0.5, "O2": -1.08, "C3": 0.84, "C4": -0.07, "C6": 0.84, "O7": -1.1, "C8": 1.74, "F9": -0.64, "F10": -0.64, "F11": -0.62, "C12": 1.74, "F13": -0.64, "F14": -0.62, "F15": -0.64, "O16": -1.14, "C17": 0.93, "C18": -0.02, "C20": 0.72, "O21": -1.1, "C22": 1.72, "F23": -0.62, "F24": -0.63, "F25": -0.64, "C26": 1.75, "F27": -0.63, "F28": -0.62, "F29": -0.65, "O30": -0.95}, "work_function_eV": {"clean": 5.04, "with_it": 5.66}, "d_band_centre_of_the_bonded_atoms_when_clean_eV": -2.45, "largest_move_of_a_slab_atom_Å": 0.17, "wavenumbers_cm-1": "284i 17 27 30 35 37 45 49 54 59 62 64 68 72 73 95 96 103 119 124 151 166 168 188 209 223 224 239 250 255 267 291 292 312 322 337 341 373 389 426 441 441 462 469 483 493 499 509 550 556 558 574 623 639 663 692 698 709 711 739 780 781 790 797 891 920 988 1028 1045 1074 1081 1089 1094 1111 1117 1122 1125 1144 1196 1204 1244 1270 1327 1405 1454 1488 1552 1572 3117 3119"}}, "notes": ["Whatever has over nine atoms other than H is in a wider cell than the rest. Each energy is taken against its own cell's clean slab."], "run_times": ["a search for a fragment's poses with the learned potential PET-MAD (129 atoms): 4,103 s on 16 vCPUs (Intel Xeon).", "a search for a step's saddles with the learned potential PET-MAD (130 atoms): 8,894 s on 16 vCPUs (AMD EPYC).", "rev-vdW-DF2 search for a saddle and its ends in our DFT code, with the learned potential PET-MAD choosing the steps, 2 runs (130 atoms): 3,540 to 26,224 s each on 16 vCPUs (AMD EPYC, Intel Xeon).", "rev-vdW-DF2 relaxation of a slab in our DFT code (100 atoms): 52 s on 16 vCPUs (AMD EPYC).", "rev-vdW-DF2 single point on a slab in our DFT code, with a search for lower electronic states, 2 runs (100 atoms): 39 to 812 s each on 16 vCPUs (AMD EPYC, Intel Xeon).", "r²SCAN+rVV10 single point on a slab in our DFT code, with a search for lower electronic states, 2 runs (100 to 130 atoms): 264 to 338 s each on 16 vCPUs (AMD EPYC).", "optB88-vdW single point on a slab in our DFT code, with a search for lower electronic states, 2 runs (100 to 130 atoms): 157 to 194 s each on 16 vCPUs (AMD EPYC, Intel Xeon).", "RPBE single point on a slab in our DFT code, with a search for lower electronic states, 2 runs (100 to 130 atoms): 118 to 243 s each on 16 vCPUs (Intel Xeon).", "searches for saddles and their ends with a learned potential, and not DFT (130 atoms): 61 s on one shared H100.", "rev-vdW-DF2 relaxation of a held top in our DFT code, with the learned potential PET-MAD choosing the steps, 2 runs (130 atoms): 91 to 147 s each on 16 vCPUs (AMD EPYC).", "a run of our DFT code that needed more memory (130 atoms): 1,807 s on 16 vCPUs (Intel Xeon).", "rev-vdW-DF2 single point on a slab in our DFT code, with a search for lower electronic states (130 atoms): 422 s on 32 vCPUs (AMD EPYC).", "rev-vdW-DF2 force constants of an adsorbate by finite differences in our DFT code, 5 runs (130 atoms): 1,171 to 1,663 s each on 16 vCPUs (AMD EPYC, Intel Xeon)."]}